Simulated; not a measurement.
{"formula": "BaAl11", "space_group": "I4_1/amd", "property": "plasma frequency and Fermi velocity", "method": {"name": "r²SCAN", "program": "The DFT code and BoltzTraP2 26.3.1", "known_error": "In our tests on 28 metals, its plasma frequencies missed the measured ones by 13% in the median and were mostly too high, most of all in the magnets Fe and FeSn, at 1.7 and 2.6 times the measured."}, "notes": ["BoltzTraP2 interpolated the bands from 2376 irreducible k-points. The sums over the Fermi surface are at 300 K, without spin–orbit coupling. The plasma frequency is Drude's, unscreened. All electrons are taken to have one mean free path λ, which isn't calculated. Correlations that make electrons heavier are left out."], "values": {"plasma_frequency_eV": 5.51, "rms_fermi_velocity_1e5_m_per_s": 7.4, "resistivity_times_mean_free_path_1e-16_ohm_m2": 13.0, "lowest_plasma_frequency_eV": 5.27, "highest_plasma_frequency_eV": 5.95, "resistivity_times_mean_free_path_along_best_axis_1e-16_ohm_m2": 11.2, "resistivity_times_mean_free_path_along_worst_axis_1e-16_ohm_m2": 14.0}, "structure": {"origin_choice": 2, "cell": {"a": 11.186, "c": 7.249}, "sites": [["Ba", "4a", 0, 0.75, 0.125], ["Al", "4b", 0, 0.25, 0.375], ["Al", "8d", 0, 0, 0.5], ["Al", "32i", 0.1248, 0.0436, 0.1838]], "relaxed_in": "r²SCAN", "starting_structure": "a calculated one from the Alexandria database"}, "ground_state": {"method": "r²SCAN", "program": "dft", "energy_above_hull_meV_per_atom": 47, "magnetic_order": "none"}, "notes_on_the_results": {"notes": ["The plasma frequency is 5.27 eV in the ab plane and 5.95 along c, with a root mean square of 5.51. On their own k-mesh, these sums have 0.40 states per eV and atom at the Fermi level.", "The resistivity times λ is 14.0 × 10⁻¹⁶ Ω m² in the ab plane and 11.2 along c, with a harmonic mean of 13.0."]}, "run_times": {"this_property": ["r²SCAN single point with band energies, 12 runs (24 atoms, 96 k-points): from 9 s (bands at 29 k-points) to 52 s (bands at 1,188 k-points) on 16 vCPUs (AMD EPYC), summing to 5.3 min.", "BoltzTraP2, band interpolation and Boltzmann transport, 6 runs (24 atoms, 11 bands): from 4 s (29 irreducible k-points) to 44 s (2,376 irreducible k-points) on 4 vCPUs (AMD EPYC), summing to 77 s.", "Together these used 90 vCPU-minutes."]}}